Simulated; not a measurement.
{"formula": "NiMnSe4", "space_group": "P2/m", "property": "Bader charges", "method": {"name": "r²SCAN+rVV10, with Bader's analysis of the density", "program": "our DFT code", "known_error": "In our tests on over 100 crystals, our DFT code's and VASP's mean charges of an element differed by 0.01 e in the median, and by about 0.3 e at most, in perchlorates, where our DFT code's match a calculation with all the electrons."}, "notes": ["Sites are numbered by element in the order of the structure's list, and are given only where an element's atoms differ by 0.05 e or more.", "A Bader charge is not an oxidation state: in a salt it's usually smaller, and in an alloy it also counts how the atoms share the space.", "Our own script averages the atoms' charges, and gives any maximum of the density on a bond between two like atoms of a non-metal or metalloid to those atoms.", "Electrons between the atoms, as in an electride, count as an atom's unless the density has a maximum there.", "The remaining notes are on the crystal's structure and ground state.", "Without a U, r²SCAN+rVV10 can turn an insulating sulfide or selenide with moments into a metal, as r²SCAN did GaV₄S₈ in our tests, though most such metals had no gap in HSE06 either.", "r²SCAN+rVV10 can give a metal moments that are too large, or that the real one lacks, and can choose the wrong order."], "caution": "The crystal's structure or ground state is in some doubt; see the notes after the results.", "structure": {"cell": {"a": 5.348, "b": 3.559, "c": 6.16, "beta": 90.33}, "sites": [["Ni", "1a", 0, 0, 0], ["Mn", "1f", 0, 0.5, 0.5], ["Se", "2m", 0.2529, 0, 0.328], ["Se", "2n", 0.2374, 0.5, 0.8439]], "relaxed_in": "r²SCAN+rVV10", "starting_structure": "a calculated one from the Alexandria database"}, "values": {"mean_charges_e": {"Ni": 0.53, "Mn": 1.13, "Se": -0.41}, "charges_of_unlike_sites_e": {"Se1": -0.47, "Se2": -0.36}, "mean_basin_volumes_Å3": {"Ni": 10.4, "Mn": 10.2, "Se": 24.1}}, "ground_state": {"method": "r²SCAN+rVV10", "program": "our DFT code", "energy_above_hull_meV_per_atom": 35, "magnetic_order": "ferromagnetic", "kind_of_order_is_decided_in_this_method": false}, "notes_on_the_results": {"notes": ["The remaining notes are on the crystal's structure and ground state.", "The magnetic order is undecided, since the lowest states are too close to rank with confidence."]}, "run_times": {"this_property": ["Our DFT code, r²SCAN+rVV10 single point with Bader charges (6 atoms, 720 k-points, spin-polarised): 53 s on 16 vCPUs (AMD EPYC)."]}}